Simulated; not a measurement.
{"material": "amorphous Ti₀.₉Zr₀.₁O₂ on 4H-SiC", "family": "amorphous insulators on GaN and silicon carbide", "design": {"channel": "4H-SiC", "host": "Ti", "guest": "Zr", "share": 0.1, "nitrogen": 0}, "what": "one periodic stack of amorphous Ti₀.₉Zr₀.₁O₂ and 4H-SiC(0001), with two interfaces", "formula": "Ti29Zr3C120H24O76Si120", "method": "Quenched from the melt with the learned potential PET-MAD, and partly relaxed in r²SCAN with the channel's inner planes held. The barriers use this stack's line-up, HSE06 edges for the channel, and dielectric-dependent PBE0 edges for the vibrating glass. The channel is two mirrored halves, whose backs are capped with hydrogen and face each other across a gap.", "check_against_measurements": {"summary": "Barriers for holes were compared with 18 photoemission values from three groups, mostly of simple oxides on GaN. A change of insulator within one group's values was 0.63 eV off, against 1.03 eV for predicting no change, but among the metal oxides alone it was hardly better than predicting no change. Barriers for electrons failed the same check (1.6 eV off, no better than no change), and oxynitrides, the interface's own dipole and the other properties are unchecked.", "properties": {"barrier for holes": {"bar": "missed, with an error in a change of 0.63 eV, where 0.5 was allowed and predicting no change gives 1.03", "least_change_taken_as_resolved": "0.65 eV"}}, "failed": {"barrier for electrons": "an error in a change of 1.63 eV, against a bar of 0.50 and 1.60 for predicting no change"}}, "caveats": ["The hybrid's gaps of these glasses can miss those of real films by about 2 eV either way. Silica's is 9.9 eV against a measured 8.9 (Afanas'ev and Stesmans, 2000), and MgO's barriers on GaN are 2.3 eV for holes and 0.1 for electrons, against a measured 1.2 and 2.8 (Supardan and colleagues, 2019)."], "caution": "Some of these results are doubtful; see the notes after them.", "quench_ps": 13.8, "barriers_ev": {"electrons": -0.289, "holes": 1.988}, "r2scan_gap_at_one_k_point_ev": 1.543, "largest_force_left_ev_angstrom": 0.046, "structure_from_learned_potential": {"lattice_angstrom": [[9.228, 5.328, 0.0], [-9.228, 5.328, 0.0], [0.0, 0.0, 43.602]], "sites_fractional": [["Si", 0.0027, 0.506, 0.6277], ["Si", 0.1679, 0.8353, 0.628], ["Si", 0.9965, 0.998, 0.628], ["Si", 0.1627, 0.3339, 0.6295], ["Si", 0.3352, 0.6698, 0.6272], ["Si", 0.3292, 0.1641, 0.6302], ["Si", 0.4993, 0.5044, 0.6292], ["Si", 0.6682, 0.8379, 0.6281], ["Si", 0.5009, 0.0054, 0.6277], ["Si", 0.6697, 0.3408, 0.6291], ["Si", 0.8335, 0.6676, 0.6278], ["Si", 0.8293, 0.1711, 0.629], ["C", 0.1698, 0.6705, 0.6132], ["C", 0.3323, 0.0021, 0.6138], ["C", 0.1647, 0.1674, 0.6152], ["C", 0.3316, 0.5005, 0.6146], ["C", 0.5013, 0.8366, 0.614], ["C", 0.4981, 0.3351, 0.6162], ["C", 0.6667, 0.6695, 0.6141], ["C", 0.8327, 0.0041, 0.6144], ["C", 0.6659, 0.1728, 0.6134], ["C", 0.8347, 0.5027, 0.6135], ["C", 0.0005, 0.8337, 0.6138], ["C", 0.9988, 0.336, 0.6145], ["Si", 0.1673, 0.6674, 0.5703], ["Si", 0.333, 0.0006, 0.5708], ["Si", 0.1664, 0.1668, 0.5713], ["Si", 0.3328, 0.4998, 0.571], ["Si", 0.5003, 0.8338, 0.5706], ["Si", 0.4994, 0.3332, 0.5716], ["Si", 0.6666, 0.6671, 0.5708], ["Si", 0.8331, 0.0007, 0.5709], ["Si", 0.6666, 0.1682, 0.5707], ["Si", 0.8334, 0.5, 0.5706], ["Si", 0.0002, 0.8333, 0.5707], ["Si", 0.9996, 0.3336, 0.5711], ["C", 0.1667, 0.5, 0.5565], ["C", 0.3333, 0.8333, 0.5565], ["C", 0.1667, 1.0, 0.5565], ["C", 0.3333, 0.3333, 0.5565], ["C", 0.5, 0.6667, 0.5565], ["C", 0.5, 0.1667, 0.5565], ["C", 0.6667, 0.5, 0.5565], ["C", 0.8333, 0.8333, 0.5565], ["C", 0.6667, 1.0, 0.5565], ["C", 0.8333, 0.3333, 0.5565], ["C", 0.0, 0.6667, 0.5565], ["C", 0.0, 0.1667, 0.5565], ["Si", 0.1667, 0.5, 0.513], ["Si", 0.3333, 0.8333, 0.513], ["Si", 0.1667, 1.0, 0.513], ["Si", 0.3333, 0.3333, 0.513], ["Si", 0.5, 0.6667, 0.513], ["Si", 0.5, 0.1667, 0.513], ["Si", 0.6667, 0.5, 0.513], ["Si", 0.8333, 0.8333, 0.513], ["Si", 0.6667, 1.0, 0.513], ["Si", 0.8333, 0.3333, 0.513], ["Si", 0.0, 0.6667, 0.513], ["Si", 0.0, 0.1667, 0.513], ["C", 0.1667, 0.6667, 0.4986], ["C", 0.3333, 0.0, 0.4986], ["C", 0.1667, 0.1667, 0.4986], ["C", 0.3333, 0.5, 0.4986], ["C", 0.5, 0.8333, 0.4986], ["C", 0.5, 0.3333, 0.4986], ["C", 0.6667, 0.6667, 0.4986], ["C", 0.8333, 0.0, 0.4986], ["C", 0.6667, 0.1667, 0.4986], ["C", 0.8333, 0.5, 0.4986], ["C", 0.0, 0.8333, 0.4986], ["C", 0.0, 0.3333, 0.4986], ["Si", 0.1667, 0.6667, 0.4553], ["Si", 0.3333, 0.0, 0.4553], ["Si", 0.1667, 0.1667, 0.4553], ["Si", 0.3333, 0.5, 0.4553], ["Si", 0.5, 0.8333, 0.4553], ["Si", 0.5, 0.3333, 0.4553], ["Si", 0.6667, 0.6667, 0.4553], ["Si", 0.8333, 0.0, 0.4553], ["Si", 0.6667, 0.1667, 0.4553], ["Si", 0.8333, 0.5, 0.4553], ["Si", 0.0, 0.8333, 0.4553], ["Si", 0.0, 0.3333, 0.4553], ["C", 1.0, 0.5, 0.441], ["C", 0.1667, 0.8333, 0.441], ["C", 0.0, 0.0, 0.441], ["C", 0.1667, 0.3333, 0.441], ["C", 0.3333, 0.6667, 0.441], ["C", 0.3333, 0.1667, 0.441], ["C", 0.5, 0.5, 0.441], ["C", 0.6667, 0.8333, 0.441], ["C", 0.5, 1.0, 0.441], ["C", 0.6667, 0.3333, 0.441], ["C", 0.8333, 0.6667, 0.441], ["C", 0.8333, 0.1667, 0.441], ["Si", 1.0, 0.5, 0.3975], ["Si", 0.1667, 0.8333, 0.3975], ["Si", 0.0, 0.0, 0.3975], ["Si", 0.1667, 0.3333, 0.3975], ["Si", 0.3333, 0.6667, 0.3975], ["Si", 0.3333, 0.1667, 0.3975], ["Si", 0.5, 0.5, 0.3975], ["Si", 0.6667, 0.8333, 0.3975], ["Si", 0.5, 1.0, 0.3975], ["Si", 0.6667, 0.3333, 0.3975], ["Si", 0.8333, 0.6667, 0.3975], ["Si", 0.8333, 0.1667, 0.3975], ["C", 0.1667, 0.6667, 0.3831], ["C", 0.3333, 0.0, 0.3831], ["C", 0.1667, 0.1667, 0.3831], ["C", 0.3333, 0.5, 0.3831], ["C", 0.5, 0.8333, 0.3831], ["C", 0.5, 0.3333, 0.3831], ["C", 0.6667, 0.6667, 0.3831], ["C", 0.8333, 0.0, 0.3831], ["C", 0.6667, 0.1667, 0.3831], ["C", 0.8333, 0.5, 0.3831], ["C", 0.0, 0.8333, 0.3831], ["C", 0.0, 0.3333, 0.3831], ["H", 0.1667, 0.6667, 0.3585], ["H", 0.3333, 0.0, 0.3585], ["H", 0.1667, 0.1667, 0.3585], ["H", 0.3333, 0.5, 0.3585], ["H", 0.5, 0.8333, 0.3585], ["H", 0.5, 0.3333, 0.3585], ["H", 0.6667, 0.6667, 0.3585], ["H", 0.8333, 0.0, 0.3585], ["H", 0.6667, 0.1667, 0.3585], ["H", 0.8333, 0.5, 0.3585], ["H", 0.0, 0.8333, 0.3585], ["H", 0.0, 0.3333, 0.3585], ["Si", 0.999, 0.5025, 0.9993], ["Si", 0.1642, 0.8324, 0.0003], ["Si", 0.0003, 0.9997, 0.9999], ["Si", 0.1665, 0.3404, 0.998], ["Si", 0.3353, 0.6676, 0.9996], ["Si", 0.3339, 0.1648, 0.9994], ["Si", 0.4986, 0.5045, 0.9984], ["Si", 0.6698, 0.8355, 0.0005], ["Si", 0.5032, 0.0019, 0.0004], ["Si", 0.6636, 0.3308, 0.9994], ["Si", 0.834, 0.6684, 0.9998], ["Si", 0.8316, 0.1662, 0.0001], ["C", 0.1672, 0.6667, 0.014], ["C", 0.3334, 0.9986, 0.0145], ["C", 0.1674, 0.1702, 0.0125], ["C", 0.333, 0.5012, 0.0145], ["C", 0.5017, 0.8341, 0.0142], ["C", 0.4984, 0.3354, 0.0132], ["C", 0.6671, 0.6674, 0.0141], ["C", 0.8352, 0.0013, 0.0148], ["C", 0.6671, 0.1681, 0.0153], ["C", 0.8316, 0.4997, 0.0135], ["C", 0.9993, 0.8336, 0.0153], ["C", 0.9987, 0.3352, 0.0136], ["Si", 0.1668, 0.6665, 0.0575], ["Si", 0.3334, 0.9997, 0.0576], ["Si", 0.167, 0.1677, 0.0568], ["Si", 0.3332, 0.4999, 0.0574], ["Si", 0.5002, 0.8334, 0.0576], ["Si", 0.4995, 0.3338, 0.057], ["Si", 0.6667, 0.6667, 0.0575], ["Si", 0.8337, 0.0001, 0.0578], ["Si", 0.6667, 0.1671, 0.0579], ["Si", 0.833, 0.4998, 0.0573], ["Si", 0.9997, 0.8334, 0.0579], ["Si", 0.9999, 0.3339, 0.0572], ["C", 0.1667, 0.5, 0.0721], ["C", 0.3333, 0.8333, 0.0721], ["C", 0.1667, 1.0, 0.0721], ["C", 0.3333, 0.3333, 0.0721], ["C", 0.5, 0.6667, 0.0721], ["C", 0.5, 0.1667, 0.0721], ["C", 0.6667, 0.5, 0.0721], ["C", 0.8333, 0.8333, 0.0721], ["C", 0.6667, 1.0, 0.0721], ["C", 0.8333, 0.3333, 0.0721], ["C", 0.0, 0.6667, 0.0721], ["C", 0.0, 0.1667, 0.0721], ["Si", 0.1667, 0.5, 0.1155], ["Si", 0.3333, 0.8333, 0.1155], ["Si", 0.1667, 1.0, 0.1155], ["Si", 0.3333, 0.3333, 0.1155], ["Si", 0.5, 0.6667, 0.1155], ["Si", 0.5, 0.1667, 0.1155], ["Si", 0.6667, 0.5, 0.1155], ["Si", 0.8333, 0.8333, 0.1155], ["Si", 0.6667, 1.0, 0.1155], ["Si", 0.8333, 0.3333, 0.1155], ["Si", 0.0, 0.6667, 0.1155], ["Si", 0.0, 0.1667, 0.1155], ["C", 0.1667, 0.6667, 0.13], ["C", 0.3333, 0.0, 0.13], ["C", 0.1667, 0.1667, 0.13], ["C", 0.3333, 0.5, 0.13], ["C", 0.5, 0.8333, 0.13], ["C", 0.5, 0.3333, 0.13], ["C", 0.6667, 0.6667, 0.13], ["C", 0.8333, 0.0, 0.13], ["C", 0.6667, 0.1667, 0.13], ["C", 0.8333, 0.5, 0.13], ["C", 0.0, 0.8333, 0.13], ["C", 0.0, 0.3333, 0.13], ["Si", 0.1667, 0.6667, 0.1733], ["Si", 0.3333, 0.0, 0.1733], ["Si", 0.1667, 0.1667, 0.1733], ["Si", 0.3333, 0.5, 0.1733], ["Si", 0.5, 0.8333, 0.1733], ["Si", 0.5, 0.3333, 0.1733], ["Si", 0.6667, 0.6667, 0.1733], ["Si", 0.8333, 0.0, 0.1733], ["Si", 0.6667, 0.1667, 0.1733], ["Si", 0.8333, 0.5, 0.1733], ["Si", 0.0, 0.8333, 0.1733], ["Si", 0.0, 0.3333, 0.1733], ["C", 1.0, 0.5, 0.1876], ["C", 0.1667, 0.8333, 0.1876], ["C", 0.0, 0.0, 0.1876], ["C", 0.1667, 0.3333, 0.1876], ["C", 0.3333, 0.6667, 0.1876], ["C", 0.3333, 0.1667, 0.1876], ["C", 0.5, 0.5, 0.1876], ["C", 0.6667, 0.8333, 0.1876], ["C", 0.5, 1.0, 0.1876], ["C", 0.6667, 0.3333, 0.1876], ["C", 0.8333, 0.6667, 0.1876], ["C", 0.8333, 0.1667, 0.1876], ["Si", 1.0, 0.5, 0.231], ["Si", 0.1667, 0.8333, 0.231], ["Si", 0.0, 0.0, 0.231], ["Si", 0.1667, 0.3333, 0.231], ["Si", 0.3333, 0.6667, 0.231], ["Si", 0.3333, 0.1667, 0.231], ["Si", 0.5, 0.5, 0.231], ["Si", 0.6667, 0.8333, 0.231], ["Si", 0.5, 1.0, 0.231], ["Si", 0.6667, 0.3333, 0.231], ["Si", 0.8333, 0.6667, 0.231], ["Si", 0.8333, 0.1667, 0.231], ["C", 0.1667, 0.6667, 0.2455], ["C", 0.3333, 0.0, 0.2455], ["C", 0.1667, 0.1667, 0.2455], ["C", 0.3333, 0.5, 0.2455], ["C", 0.5, 0.8333, 0.2455], ["C", 0.5, 0.3333, 0.2455], ["C", 0.6667, 0.6667, 0.2455], ["C", 0.8333, 0.0, 0.2455], ["C", 0.6667, 0.1667, 0.2455], ["C", 0.8333, 0.5, 0.2455], ["C", 0.0, 0.8333, 0.2455], ["C", 0.0, 0.3333, 0.2455], ["H", 0.1667, 0.6667, 0.27], ["H", 0.3333, 0.0, 0.27], ["H", 0.1667, 0.1667, 0.27], ["H", 0.3333, 0.5, 0.27], ["H", 0.5, 0.8333, 0.27], ["H", 0.5, 0.3333, 0.27], ["H", 0.6667, 0.6667, 0.27], ["H", 0.8333, 0.0, 0.27], ["H", 0.6667, 0.1667, 0.27], ["H", 0.8333, 0.5, 0.27], ["H", 0.0, 0.8333, 0.27], ["H", 0.0, 0.3333, 0.27], ["O", 0.0009, 0.9878, 0.9623], ["O", 0.8232, 0.9884, 0.9138], ["Ti", 0.0744, 0.3115, 0.7983], ["O", 0.6826, 0.3587, 0.6674], ["O", 0.4478, 0.2857, 0.7865], ["O", 0.2056, 0.1353, 0.9106], ["Zr", 0.9788, 0.4598, 0.7488], ["O", 0.8315, 0.5392, 0.902], ["Ti", 0.0296, 0.3207, 0.8651], ["O", 0.277, 0.1334, 0.7436], ["O", 0.5881, 0.3895, 0.7221], ["O", 0.8451, 0.3337, 0.86], ["O", 0.308, 0.6033, 0.9078], ["Zr", 0.2556, 0.0039, 0.7032], ["O", 0.5168, 0.3015, 0.9077], ["O", 0.0228, 0.2792, 0.7541], ["O", 0.1756, 0.83, 0.6659], ["O", 0.0646, 0.6626, 0.7728], ["O", 0.1695, 0.2123, 0.7984], ["O", 0.5213, 0.8388, 0.9166], ["O", 0.3374, 0.6621, 0.9621], ["O", 0.3659, 0.858, 0.8629], ["O", 0.6466, 0.313, 0.9622], ["Ti", 0.4116, 0.9304, 0.8212], ["Ti", 0.8292, 0.4938, 0.8565], ["O", 0.9305, 0.1976, 0.8294], ["O", 0.6454, 0.1362, 0.9127], ["O", 0.3363, 0.9766, 0.9173], ["O", 0.4956, 0.525, 0.9613], ["O", 0.4423, 0.9311, 0.7746], ["Ti", 0.1139, 0.5984, 0.8116], ["O", 0.4796, 0.7389, 0.7249], ["O", 0.4854, 0.535, 0.7618], ["Ti", 0.5225, 0.3818, 0.825], ["O", 0.8978, 0.5805, 0.7234], ["O", 0.5223, 0.0139, 0.9632], ["O", 0.5955, 0.0791, 0.8293], ["O", 0.8108, 0.1751, 0.6657], ["O", 0.9774, 0.9696, 0.6648], ["Ti", 0.5374, 0.6855, 0.6907], ["O", 0.8275, 0.6539, 0.665], ["O", 0.6582, 0.5169, 0.86], ["O", 0.1346, 0.5069, 0.7155], ["O", 0.0294, 0.3758, 0.9057], ["Ti", 0.8243, 0.1124, 0.7461], ["O", 0.5787, 0.7744, 0.7885], ["Ti", 0.8427, 0.8566, 0.9341], ["Zr", 0.6558, 0.175, 0.6938], ["Ti", 0.1443, 0.497, 0.934], ["O", 0.664, 0.8366, 0.6665], ["O", 0.3149, 0.721, 0.8128], ["O", 0.1316, 0.4582, 0.8358], ["O", 0.5004, 0.5244, 0.6667], ["O", 0.1619, 0.3682, 0.961], ["O", 0.8193, 0.1512, 0.9632], ["Ti", 0.4566, 0.9077, 0.7364], ["O", 0.8428, 0.6749, 0.9621], ["O", 0.1539, 0.3336, 0.6668], ["O", 0.1326, 0.6778, 0.9129], ["O", 0.9743, 0.1216, 0.7099], ["Ti", 0.6289, 0.5056, 0.9015], ["O", 0.654, 0.0171, 0.7217], ["O", 0.4038, 0.2533, 0.851], ["O", 0.4579, 0.0759, 0.7183], ["O", 0.0238, 0.5341, 0.6647], ["O", 0.0705, 0.9253, 0.7796], ["Ti", 0.185, 0.9916, 0.9347], ["O", 0.6956, 0.6844, 0.7117], ["Ti", 0.7439, 0.5357, 0.6986], ["O", 0.3001, 0.0057, 0.8147], ["O", 0.3006, 0.3637, 0.7197], ["Ti", 0.5213, 0.1697, 0.9349], ["Ti", 0.4356, 0.3498, 0.7459], ["O", 0.8055, 0.9194, 0.744], ["Ti", 0.9744, 0.6582, 0.9318], ["O", 0.6801, 0.843, 0.9626], ["Ti", 0.8985, 0.9301, 0.7035], ["Ti", 0.325, 0.2854, 0.8865], ["Ti", 0.1823, 0.6637, 0.6878], ["Ti", 0.2418, 0.0974, 0.7863], ["O", 0.1697, 0.2765, 0.868], ["O", 0.8167, 0.2888, 0.7265], ["O", 0.4458, 0.5071, 0.8226], ["Ti", 0.4762, 0.6463, 0.9308], ["O", 0.3115, 0.1412, 0.6675], ["O", 0.5065, 0.0176, 0.6644], ["O", 0.0295, 0.8827, 0.7192], ["O", 0.676, 0.6901, 0.9158], ["O", 0.34, 0.6738, 0.6662], ["Ti", 0.6592, 0.7287, 0.7578], ["Ti", 0.4041, 0.6048, 0.7959], ["O", 0.7053, 0.3805, 0.821], ["O", 0.7928, 0.6836, 0.7721], ["Ti", 0.3411, 0.8078, 0.9014], ["O", 0.2084, 0.5006, 0.781], ["O", 0.9975, 0.8372, 0.9162], ["Ti", 0.1285, 0.3217, 0.7085], ["O", 0.9415, 0.4056, 0.7945], ["O", 0.2567, 0.8113, 0.7185], ["O", 0.763, 0.1323, 0.7816], ["O", 0.0037, 0.5196, 0.961], ["Ti", 0.7661, 0.2309, 0.8196], ["O", 0.9972, 0.6269, 0.8384], ["Ti", 0.6876, 0.0206, 0.935], ["O", 0.3354, 0.1415, 0.9621], ["O", 0.4382, 0.4793, 0.9004], ["O", 0.1467, 0.828, 0.9632], ["Ti", 0.9772, 0.7651, 0.7583]]}, "structure_after_r2scan": {"lattice_angstrom": [[9.228, 5.328, 0.0], [-9.228, 5.328, 0.0], [0.0, 0.0, 43.602]], "sites_fractional": [["Si", 0.0022, 0.5035, 0.6277], ["Si", 0.1678, 0.8328, 0.628], ["Si", 0.9966, 0.996, 0.6281], ["Si", 0.1623, 0.3312, 0.6294], ["Si", 0.3347, 0.6671, 0.6273], ["Si", 0.329, 0.1617, 0.6304], ["Si", 0.4984, 0.5013, 0.6289], ["Si", 0.6676, 0.8347, 0.6281], ["Si", 0.5, 0.0028, 0.628], ["Si", 0.6696, 0.3381, 0.629], ["Si", 0.833, 0.6652, 0.6279], ["Si", 0.829, 0.1681, 0.6294], ["C", 0.1693, 0.6681, 0.6133], ["C", 0.3321, 0.9999, 0.6139], ["C", 0.1647, 0.1654, 0.6153], ["C", 0.3311, 0.4982, 0.6146], ["C", 0.5009, 0.8345, 0.6143], ["C", 0.498, 0.3327, 0.6163], ["C", 0.6664, 0.667, 0.6142], ["C", 0.8325, 0.0017, 0.6146], ["C", 0.6656, 0.17, 0.6137], ["C", 0.8343, 0.5007, 0.6136], ["C", 0.0001, 0.8316, 0.614], ["C", 0.9981, 0.3335, 0.6148], ["Si", 0.1673, 0.6671, 0.5704], ["Si", 0.333, 0.0001, 0.5708], ["Si", 0.1664, 0.1664, 0.5713], ["Si", 0.3326, 0.4993, 0.5709], ["Si", 0.5002, 0.8335, 0.5708], ["Si", 0.4994, 0.3327, 0.5716], ["Si", 0.6666, 0.6667, 0.5708], ["Si", 0.833, 0.0004, 0.571], ["Si", 0.6666, 0.1677, 0.5708], ["Si", 0.8334, 0.4997, 0.5706], ["Si", 0.0001, 0.8328, 0.5707], ["Si", 0.9993, 0.3331, 0.5712], ["C", 0.1667, 0.5, 0.5565], ["C", 0.3333, 0.8333, 0.5565], ["C", 0.1667, 1.0, 0.5565], ["C", 0.3333, 0.3333, 0.5565], ["C", 0.5, 0.6667, 0.5565], ["C", 0.5, 0.1667, 0.5565], ["C", 0.6667, 0.5, 0.5565], ["C", 0.8333, 0.8333, 0.5565], ["C", 0.6667, 1.0, 0.5565], ["C", 0.8333, 0.3333, 0.5565], ["C", 0.0, 0.6667, 0.5565], ["C", 0.0, 0.1667, 0.5565], ["Si", 0.1667, 0.5, 0.513], ["Si", 0.3333, 0.8333, 0.513], ["Si", 0.1667, 1.0, 0.513], ["Si", 0.3333, 0.3333, 0.513], ["Si", 0.5, 0.6667, 0.513], ["Si", 0.5, 0.1667, 0.513], ["Si", 0.6667, 0.5, 0.513], ["Si", 0.8333, 0.8333, 0.513], ["Si", 0.6667, 1.0, 0.513], ["Si", 0.8333, 0.3333, 0.513], ["Si", 0.0, 0.6667, 0.513], ["Si", 0.0, 0.1667, 0.513], ["C", 0.1667, 0.6667, 0.4986], ["C", 0.3333, 0.0, 0.4986], ["C", 0.1667, 0.1667, 0.4986], ["C", 0.3333, 0.5, 0.4986], ["C", 0.5, 0.8333, 0.4986], ["C", 0.5, 0.3333, 0.4986], ["C", 0.6667, 0.6667, 0.4986], ["C", 0.8333, 0.0, 0.4986], ["C", 0.6667, 0.1667, 0.4986], ["C", 0.8333, 0.5, 0.4986], ["C", 0.0, 0.8333, 0.4986], ["C", 0.0, 0.3333, 0.4986], ["Si", 0.1667, 0.6667, 0.4553], ["Si", 0.3333, 0.0, 0.4553], ["Si", 0.1667, 0.1667, 0.4553], ["Si", 0.3333, 0.5, 0.4553], ["Si", 0.5, 0.8333, 0.4553], ["Si", 0.5, 0.3333, 0.4553], ["Si", 0.6667, 0.6667, 0.4553], ["Si", 0.8333, 0.0, 0.4553], ["Si", 0.6667, 0.1667, 0.4553], ["Si", 0.8333, 0.5, 0.4553], ["Si", 0.0, 0.8333, 0.4553], ["Si", 0.0, 0.3333, 0.4553], ["C", 1.0, 0.5, 0.441], ["C", 0.1667, 0.8333, 0.441], ["C", 0.0, 0.0, 0.441], ["C", 0.1667, 0.3333, 0.441], ["C", 0.3333, 0.6667, 0.441], ["C", 0.3333, 0.1667, 0.441], ["C", 0.5, 0.5, 0.441], ["C", 0.6667, 0.8333, 0.441], ["C", 0.5, 1.0, 0.441], ["C", 0.6667, 0.3333, 0.441], ["C", 0.8333, 0.6667, 0.441], ["C", 0.8333, 0.1667, 0.441], ["Si", 1.0, 0.5, 0.3975], ["Si", 0.1667, 0.8333, 0.3975], ["Si", 0.0, 0.0, 0.3975], ["Si", 0.1667, 0.3333, 0.3975], ["Si", 0.3333, 0.6667, 0.3975], ["Si", 0.3333, 0.1667, 0.3975], ["Si", 0.5, 0.5, 0.3975], ["Si", 0.6667, 0.8333, 0.3975], ["Si", 0.5, 1.0, 0.3975], ["Si", 0.6667, 0.3333, 0.3975], ["Si", 0.8333, 0.6667, 0.3975], ["Si", 0.8333, 0.1667, 0.3975], ["C", 0.1667, 0.6667, 0.3831], ["C", 0.3333, 0.0, 0.3831], ["C", 0.1667, 0.1667, 0.3831], ["C", 0.3333, 0.5, 0.3831], ["C", 0.5, 0.8333, 0.3831], ["C", 0.5, 0.3333, 0.3831], ["C", 0.6667, 0.6667, 0.3831], ["C", 0.8333, 0.0, 0.3831], ["C", 0.6667, 0.1667, 0.3831], ["C", 0.8333, 0.5, 0.3831], ["C", 0.0, 0.8333, 0.3831], ["C", 0.0, 0.3333, 0.3831], ["H", 0.1667, 0.6667, 0.3585], ["H", 0.3333, 0.0, 0.3585], ["H", 0.1667, 0.1667, 0.3585], ["H", 0.3333, 0.5, 0.3585], ["H", 0.5, 0.8333, 0.3585], ["H", 0.5, 0.3333, 0.3585], ["H", 0.6667, 0.6667, 0.3585], ["H", 0.8333, 0.0, 0.3585], ["H", 0.6667, 0.1667, 0.3585], ["H", 0.8333, 0.5, 0.3585], ["H", 0.0, 0.8333, 0.3585], ["H", 0.0, 0.3333, 0.3585], ["Si", 0.9992, 0.5009, 0.9997], ["Si", 0.1643, 0.8309, 0.0008], ["Si", 0.0007, 0.9984, 0.0002], ["Si", 0.1666, 0.3383, 0.9985], ["Si", 0.3347, 0.6656, 0.9996], ["Si", 0.3344, 0.1631, 0.9997], ["Si", 0.4989, 0.5032, 0.9989], ["Si", 0.6702, 0.8339, 0.0008], ["Si", 0.5033, 0.0001, 0.0007], ["Si", 0.664, 0.3296, 0.9999], ["Si", 0.8345, 0.667, 0.0001], ["Si", 0.8318, 0.1646, 0.0004], ["C", 0.1672, 0.6655, 0.0141], ["C", 0.3338, 0.9973, 0.0146], ["C", 0.168, 0.1688, 0.0124], ["C", 0.3331, 0.4998, 0.0146], ["C", 0.5016, 0.8324, 0.014], ["C", 0.4987, 0.3342, 0.0132], ["C", 0.6677, 0.6662, 0.0141], ["C", 0.8356, 0.0001, 0.0148], ["C", 0.6673, 0.1668, 0.0154], ["C", 0.8319, 0.4985, 0.0135], ["C", 0.9996, 0.8326, 0.0154], ["C", 0.9987, 0.3337, 0.0136], ["Si", 0.1669, 0.6662, 0.0575], ["Si", 0.3334, 0.9993, 0.0577], ["Si", 0.167, 0.1674, 0.0569], ["Si", 0.3331, 0.4997, 0.0575], ["Si", 0.5001, 0.8329, 0.0576], ["Si", 0.4994, 0.3336, 0.0571], ["Si", 0.6668, 0.6665, 0.0575], ["Si", 0.8337, 0.9998, 0.0578], ["Si", 0.6668, 0.1668, 0.058], ["Si", 0.833, 0.4995, 0.0574], ["Si", 0.9995, 0.8331, 0.058], ["Si", 0.9997, 0.3335, 0.0573], ["C", 0.1667, 0.5, 0.0721], ["C", 0.3333, 0.8333, 0.0721], ["C", 0.1667, 1.0, 0.0721], ["C", 0.3333, 0.3333, 0.0721], ["C", 0.5, 0.6667, 0.0721], ["C", 0.5, 0.1667, 0.0721], ["C", 0.6667, 0.5, 0.0721], ["C", 0.8333, 0.8333, 0.0721], ["C", 0.6667, 1.0, 0.0721], ["C", 0.8333, 0.3333, 0.0721], ["C", 0.0, 0.6667, 0.0721], ["C", 0.0, 0.1667, 0.0721], ["Si", 0.1667, 0.5, 0.1155], ["Si", 0.3333, 0.8333, 0.1155], ["Si", 0.1667, 1.0, 0.1155], ["Si", 0.3333, 0.3333, 0.1155], ["Si", 0.5, 0.6667, 0.1155], ["Si", 0.5, 0.1667, 0.1155], ["Si", 0.6667, 0.5, 0.1155], ["Si", 0.8333, 0.8333, 0.1155], ["Si", 0.6667, 1.0, 0.1155], ["Si", 0.8333, 0.3333, 0.1155], ["Si", 0.0, 0.6667, 0.1155], ["Si", 0.0, 0.1667, 0.1155], ["C", 0.1667, 0.6667, 0.13], ["C", 0.3333, 0.0, 0.13], ["C", 0.1667, 0.1667, 0.13], ["C", 0.3333, 0.5, 0.13], ["C", 0.5, 0.8333, 0.13], ["C", 0.5, 0.3333, 0.13], ["C", 0.6667, 0.6667, 0.13], ["C", 0.8333, 0.0, 0.13], ["C", 0.6667, 0.1667, 0.13], ["C", 0.8333, 0.5, 0.13], ["C", 0.0, 0.8333, 0.13], ["C", 0.0, 0.3333, 0.13], ["Si", 0.1667, 0.6667, 0.1733], ["Si", 0.3333, 0.0, 0.1733], ["Si", 0.1667, 0.1667, 0.1733], ["Si", 0.3333, 0.5, 0.1733], ["Si", 0.5, 0.8333, 0.1733], ["Si", 0.5, 0.3333, 0.1733], ["Si", 0.6667, 0.6667, 0.1733], ["Si", 0.8333, 0.0, 0.1733], ["Si", 0.6667, 0.1667, 0.1733], ["Si", 0.8333, 0.5, 0.1733], ["Si", 0.0, 0.8333, 0.1733], ["Si", 0.0, 0.3333, 0.1733], ["C", 1.0, 0.5, 0.1876], ["C", 0.1667, 0.8333, 0.1876], ["C", 0.0, 0.0, 0.1876], ["C", 0.1667, 0.3333, 0.1876], ["C", 0.3333, 0.6667, 0.1876], ["C", 0.3333, 0.1667, 0.1876], ["C", 0.5, 0.5, 0.1876], ["C", 0.6667, 0.8333, 0.1876], ["C", 0.5, 1.0, 0.1876], ["C", 0.6667, 0.3333, 0.1876], ["C", 0.8333, 0.6667, 0.1876], ["C", 0.8333, 0.1667, 0.1876], ["Si", 1.0, 0.5, 0.231], ["Si", 0.1667, 0.8333, 0.231], ["Si", 0.0, 0.0, 0.231], ["Si", 0.1667, 0.3333, 0.231], ["Si", 0.3333, 0.6667, 0.231], ["Si", 0.3333, 0.1667, 0.231], ["Si", 0.5, 0.5, 0.231], ["Si", 0.6667, 0.8333, 0.231], ["Si", 0.5, 1.0, 0.231], ["Si", 0.6667, 0.3333, 0.231], ["Si", 0.8333, 0.6667, 0.231], ["Si", 0.8333, 0.1667, 0.231], ["C", 0.1667, 0.6667, 0.2455], ["C", 0.3333, 0.0, 0.2455], ["C", 0.1667, 0.1667, 0.2455], ["C", 0.3333, 0.5, 0.2455], ["C", 0.5, 0.8333, 0.2455], ["C", 0.5, 0.3333, 0.2455], ["C", 0.6667, 0.6667, 0.2455], ["C", 0.8333, 0.0, 0.2455], ["C", 0.6667, 0.1667, 0.2455], ["C", 0.8333, 0.5, 0.2455], ["C", 0.0, 0.8333, 0.2455], ["C", 0.0, 0.3333, 0.2455], ["H", 0.1667, 0.6667, 0.27], ["H", 0.3333, 0.0, 0.27], ["H", 0.1667, 0.1667, 0.27], ["H", 0.3333, 0.5, 0.27], ["H", 0.5, 0.8333, 0.27], ["H", 0.5, 0.3333, 0.27], ["H", 0.6667, 0.6667, 0.27], ["H", 0.8333, 0.0, 0.27], ["H", 0.6667, 0.1667, 0.27], ["H", 0.8333, 0.5, 0.27], ["H", 0.0, 0.8333, 0.27], ["H", 0.0, 0.3333, 0.27], ["O", 0.0016, 0.9855, 0.9625], ["O", 0.8246, 0.9851, 0.9141], ["Ti", 0.0705, 0.2972, 0.7982], ["O", 0.6838, 0.3538, 0.6675], ["O", 0.4478, 0.2756, 0.7865], ["O", 0.2099, 0.1369, 0.9118], ["Zr", 0.9805, 0.4512, 0.7489], ["O", 0.8347, 0.5341, 0.9023], ["Ti", 0.0351, 0.3116, 0.8659], ["O", 0.2781, 0.1249, 0.7435], ["O", 0.5904, 0.3774, 0.7221], ["O", 0.8452, 0.321, 0.8606], ["O", 0.311, 0.5983, 0.9079], ["Zr", 0.2595, 0.9963, 0.7023], ["O", 0.52, 0.2991, 0.908], ["O", 0.0264, 0.2739, 0.7535], ["O", 0.1767, 0.8252, 0.666], ["O", 0.064, 0.6513, 0.773], ["O", 0.1674, 0.1997, 0.7983], ["O", 0.5221, 0.8351, 0.9171], ["O", 0.335, 0.6582, 0.962], ["O", 0.3662, 0.8509, 0.863], ["O", 0.6476, 0.3113, 0.9625], ["Ti", 0.4139, 0.9189, 0.8214], ["Ti", 0.8303, 0.4813, 0.8571], ["O", 0.9335, 0.1876, 0.8304], ["O", 0.6464, 0.1333, 0.9132], ["O", 0.3364, 0.9723, 0.9173], ["O", 0.4959, 0.5237, 0.9617], ["O", 0.4466, 0.9196, 0.7747], ["Ti", 0.1155, 0.5866, 0.812], ["O", 0.4823, 0.73, 0.7256], ["O", 0.4868, 0.5236, 0.762], ["Ti", 0.5252, 0.371, 0.8255], ["O", 0.8983, 0.5714, 0.7232], ["O", 0.5221, 0.0109, 0.9633], ["O", 0.6003, 0.064, 0.8296], ["O", 0.8092, 0.1687, 0.6662], ["O", 0.9799, 0.9682, 0.665], ["Ti", 0.5395, 0.6773, 0.6908], ["O", 0.8274, 0.6513, 0.6653], ["O", 0.6609, 0.5077, 0.8597], ["O", 0.1361, 0.4995, 0.7154], ["O", 0.0358, 0.3732, 0.9056], ["Ti", 0.8275, 0.1045, 0.7454], ["O", 0.5799, 0.7612, 0.789], ["Ti", 0.8451, 0.8538, 0.9345], ["Zr", 0.6548, 0.1689, 0.6941], ["Ti", 0.1481, 0.4939, 0.9349], ["O", 0.6633, 0.8291, 0.6667], ["O", 0.3165, 0.7095, 0.8134], ["O", 0.1336, 0.4481, 0.8361], ["O", 0.4986, 0.5178, 0.6666], ["O", 0.162, 0.3645, 0.9613], ["O", 0.8194, 0.1485, 0.9634], ["Ti", 0.4583, 0.8978, 0.7363], ["O", 0.844, 0.6727, 0.9622], ["O", 0.1539, 0.3287, 0.6669], ["O", 0.1369, 0.6757, 0.9137], ["O", 0.9786, 0.1137, 0.711], ["Ti", 0.6332, 0.502, 0.9013], ["O", 0.6548, 0.0102, 0.7216], ["O", 0.4089, 0.2431, 0.8515], ["O", 0.4584, 0.0674, 0.7193], ["O", 0.0221, 0.5294, 0.6649], ["O", 0.0739, 0.9148, 0.7795], ["Ti", 0.1864, 0.9873, 0.9351], ["O", 0.6916, 0.6695, 0.7121], ["Ti", 0.7453, 0.5268, 0.6982], ["O", 0.3052, 0.998, 0.8145], ["O", 0.3034, 0.3566, 0.7198], ["Ti", 0.5232, 0.167, 0.936], ["Ti", 0.437, 0.3377, 0.7458], ["O", 0.8033, 0.9074, 0.7429], ["Ti", 0.9776, 0.6548, 0.9326], ["O", 0.6814, 0.8399, 0.9627], ["Ti", 0.9022, 0.9219, 0.7034], ["Ti", 0.3308, 0.2807, 0.8872], ["Ti", 0.1814, 0.6568, 0.6877], ["Ti", 0.2446, 0.0882, 0.7862], ["O", 0.1752, 0.2686, 0.8675], ["O", 0.8156, 0.2791, 0.7275], ["O", 0.4448, 0.4944, 0.8232], ["Ti", 0.4795, 0.6423, 0.931], ["O", 0.3122, 0.138, 0.6678], ["O", 0.503, 0.0138, 0.6649], ["O", 0.0325, 0.8745, 0.7189], ["O", 0.6781, 0.6857, 0.9158], ["O", 0.3387, 0.6689, 0.6663], ["Ti", 0.6592, 0.7179, 0.7578], ["Ti", 0.4044, 0.5911, 0.7961], ["O", 0.7053, 0.365, 0.8216], ["O", 0.7955, 0.6753, 0.7721], ["Ti", 0.3427, 0.8035, 0.9019], ["O", 0.2086, 0.4897, 0.7815], ["O", 0.0003, 0.8342, 0.9165], ["Ti", 0.1316, 0.3151, 0.7085], ["O", 0.9422, 0.3945, 0.7947], ["O", 0.2582, 0.8028, 0.7186], ["O", 0.7767, 0.1213, 0.7823], ["O", 0.0046, 0.5169, 0.9612], ["Ti", 0.7689, 0.2189, 0.8203], ["O", 0.998, 0.6138, 0.8389], ["Ti", 0.6893, 0.0179, 0.9354], ["O", 0.3375, 0.1384, 0.9623], ["O", 0.4418, 0.4753, 0.9005], ["O", 0.1479, 0.826, 0.9635], ["Ti", 0.9788, 0.7554, 0.7579]]}, "definitions": "The barrier for holes is the channel's valence edge less the insulator's, and that for electrons is the insulator's conduction edge less the channel's. By our own rule, the glass's valence edge passes over one filled level for every 20 anions, which in oxides usually puts it 0.2 to 0.7 eV under the highest, and with nitrogen can put it further. Its conduction edge passes over up to as many empty levels that are spread over fewer than ten atoms.", "notes_on_the_results": {"known_limit": "Against 12 measured cases on GaN and SiC, ten of this method's conduction edges were within about 0.8 eV, as often high as low. MgO's was about 3 eV too low, and that of an oxide of Al and Ti 1.5 eV too high. So a change in the barrier for electrons between insulators was no better than predicting none. "}, "run_times": ["r²SCAN and HSE06 on the channel's crystal (8 atoms): 8 s on 16 vCPUs (Intel Xeon).", "melt, quench and vibrations of the glass with PET-MAD, 6 runs (102 atoms): 1,871 to 3,181 s each on 4 vCPUs (AMD EPYC).", "r²SCAN relaxation of the glass in the DFT code, 6 runs (102 atoms): 281 to 571 s each on 16 vCPUs (AMD EPYC, Intel Xeon).", "levels of the glass in the DFT code, once with HSE06 and twice with dielectric-dependent PBE0, 6 runs (102 atoms): 290 to 470 s each on 16 vCPUs (AMD EPYC, Intel Xeon).", "melt and quench of the insulator on the channel with PET-MAD, 10 runs (276 atoms): 709 to 1,585 s each on 16 vCPUs (AMD EPYC, Intel Xeon).", "r²SCAN relaxation of the stack in the DFT code, 10 runs (372 atoms): 201 to 613 s each on 16 vCPUs (AMD EPYC, Intel Xeon)."]}